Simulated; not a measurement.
{"formula": "V2Pd3", "space_group": "I4/mmm", "property": "plasma frequency and Fermi velocity", "method": {"name": "r²SCAN", "program": "The DFT code and BoltzTraP2 26.3.1", "known_error": "In our tests on 28 metals, its plasma frequencies missed the measured ones by 13% in the median and were mostly too high, most of all in the magnets Fe and FeSn, at 1.7 and 2.6 times the measured."}, "notes": ["BoltzTraP2 interpolated the bands from 1077 irreducible k-points. The sums over the Fermi surface are at 300 K, without spin–orbit coupling, averaged over magnetic domains. The plasma frequency is Drude's, unscreened. All electrons are taken to have one mean free path λ, which isn't calculated. Correlations that make electrons heavier are left out.", "These are the figures of the magnetic order that is given, and can change much with that order.", "The remaining notes are on the crystal's structure and ground state.", "r²SCAN can give a metal moments that are too large, or that the real one lacks, and can choose the wrong order.", "r²SCAN's large moments on V made several metals' volumes over 5% too large in our tests."], "caution": "The crystal's structure or ground state is in some doubt; see the notes after the results.", "structure": {"cell": {"a": 2.751, "c": 19.212}, "sites": [["V", "4e", 0, 0, 0.3998], ["Pd", "2a", 0, 0, 0], ["Pd", "4e", 0, 0, 0.1956]], "relaxed_in": "r²SCAN", "starting_structure": "a calculated one from the Alexandria database"}, "values": {"plasma_frequency_eV": 3.45, "rms_fermi_velocity_1e5_m_per_s": 2.4, "resistivity_times_mean_free_path_1e-16_ohm_m2": 11.9, "lowest_plasma_frequency_eV": 2.54, "highest_plasma_frequency_eV": 3.82, "resistivity_times_mean_free_path_along_best_axis_1e-16_ohm_m2": 9.65, "resistivity_times_mean_free_path_along_worst_axis_1e-16_ohm_m2": 22.3}, "ground_state": {"method": "r²SCAN", "program": "dft", "energy_above_hull_meV_per_atom": 36, "magnetic_order": "antiferromagnetic"}, "notes_on_the_results": {"notes": ["The plasma frequency is 3.82 eV in the ab plane and 2.54 along c, with a root mean square of 3.45.", "The resistivity times λ is 9.65 × 10⁻¹⁶ Ω m² in the ab plane and 22.3 along c, with a harmonic mean of 11.9.", "The remaining notes are on the crystal's structure and ground state.", "In its magnetic order, a distortion strains the crystal by up to 0.8%, which is averaged out in the structure that is given."]}, "run_times": {"this_property": ["r²SCAN single point with band energies, 7 runs (10 atoms, 784 k-points, spin-polarised): from 26 s (bands at 153 k-points) to 40 s (bands at 359 k-points) on 16 vCPUs (AMD EPYC), summing to 4.1 min.", "BoltzTraP2, band interpolation and Boltzmann transport, 3 runs (10 atoms, 20 bands): from 4 s (153 irreducible k-points) to 10 s (1,077 irreducible k-points) on 4 vCPUs (Intel Xeon), summing to 19 s.", "Together these used 66 vCPU-minutes."]}}